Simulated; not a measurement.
{"formula": "K3PaF7", "space_group": "Cm", "property": "orbital make-up of the electronic states", "method": {"name": "r²SCAN, with Löwdin's projections of the states", "program": "our DFT code", "known_error": "In our tests on 61 crystals, our DFT code and VASP agreed within 0.05 eV on a centre and 1 point on a share nine times in ten, but another choice of orbitals often changes a share by 10 to 60% of itself, and typically moves a centre by 0.1 eV, or by 0.3 for an early metal's d and 0.7 for a metal's p."}, "notes": ["Our DFT code projects the states on free atoms' orbitals, made orthogonal by Löwdin's method, and our own script averages over energy, so counts and shares are approximate.", "A shell's centre is the mean energy of the middle 80% of its filled states, over all its element's atoms, and its marks are the means around their 10% and 90% points. Its count includes its share of the bonds, so a formally empty shell has one too.", "What a shell has below the lowest energy that is counted, as in the 2s bands of N, O and F, is left out, so its count can be short.", "Energies are from the valence-band top, and states are counted down to −12 eV, or −17 for K 3p. A shell may have gaps between its marks, so its centre is a mean and needn't be a level. Weight in a distant band can pull a mark far out, and the centre too.", "In reality the 5f states of Pa are much changed by spin–orbit coupling and by correlation, which are left out, so their figures are only a rough guide.", "The shares of the highest filled and the lowest empty state are means over any states that are degenerate with them. Those within 0.3 eV can differ, since a flatter band nearby can outweigh that state.", "The rest of the states lies in shells that aren't named, such as most elements' outer s, or in no orbital, as between the atoms. Most metals' empty p shells aren't projected on, so their neighbours' counts and shares take in part of that weight.", "The d shell of Pa is wide enough to take in part of the neighbours' states, so its weight in the filled states can be too high.", "The remaining notes are on the crystal's structure and ground state.", "Few compounds of Pa have been made, so a missing competing phase is likelier than usual.", "A partly filled 5f shell has several states in r²SCAN, and a calculation can end in one that is up to 0.1 eV per atom above the lowest, with another gap and another ranking of the magnetic orders.", "r²SCAN puts the filled 5f levels of protactinium too high and the empty ones too low, so the real gap may be much wider than r²SCAN's, as it was by 1.5 to 2 eV in our tests of three dioxides.", "With spin–orbit coupling a gap in r²SCAN is usually too narrow, so it needn't be nearer the real one than the gap without.", "r²SCAN can choose the wrong magnetic order, or give one to a crystal that really has none."], "caution": "The crystal's structure or ground state is in some doubt; see the notes after the results.", "values": {"filled_shells": {"K 3p": {"electrons_per_atom": 6.0, "centre_eV": -14.61, "lower_mark_eV": -14.7, "upper_mark_eV": -14.5}, "Pa 6d": {"electrons_per_atom": 1.1, "centre_eV": -7.21, "lower_mark_eV": -7.5, "upper_mark_eV": -6.9}, "Pa 5f": {"electrons_per_atom": 1.7, "centre_eV": -2.62, "lower_mark_eV": -6.6, "upper_mark_eV": 0.0}, "F 2p": {"electrons_per_atom": 5.6, "centre_eV": -6.33, "lower_mark_eV": -7.3, "upper_mark_eV": -5.6}}, "shares_within_0.3_eV_of_the_valence_band_top_percent": {"Pa 5f": 94, "F 2p": 3, "the rest": 3}, "shares_within_0.3_eV_of_the_conduction_band_bottom_percent": {"Pa 5f": 90, "F 2p": 6, "the rest": 3}, "shares_of_the_highest_filled_state_percent": {"Pa 5f": 95, "F 2p": 3, "the rest": 2}, "shares_of_the_lowest_empty_state_percent": {"Pa 5f": 89, "F 2p": 6, "Pa 6d": 1, "the rest": 4}, "other_spins_edge_below_the_valence_band_top_eV": 5.41, "other_spins_edge_above_the_conduction_band_bottom_eV": 0.12, "top_and_bottom_have_opposite_spins": false}, "structure": {"cell": {"a": 8.736, "b": 8.314, "c": 7.159, "beta": 125.01}, "sites": [["K", "2a", 0, 0, 0], ["K", "4b", 0.0035, 0.2661, 0.5261], ["Pa", "2a", 0.4599, 0, 0.9925], ["F", "2a", 0.1362, 0, 0.758], ["F", "2a", 0.3626, 0, 0.2266], ["F", "2a", 0.6452, 0, 0.8688], ["F", "4b", 0.1341, 0.3066, 0.244], ["F", "4b", 0.3678, 0.2233, 0.7738]], "relaxed_in": "r²SCAN", "starting_structure": "a calculated one from the Alexandria database"}, "ground_state": {"method": "r²SCAN", "program": "our DFT code", "energy_above_hull_meV_per_atom": 8, "magnetic_order": "ferromagnetic", "kind_of_order_is_decided_in_this_method": false}, "notes_on_the_results": {"notes": ["The highest energy at which K 3p holds most of the states is −14.48 eV, and the next band begins 6.95 eV above that.", "The remaining notes are on the crystal's structure and ground state.", "The ground state's moments on protactinium are the spins alone, without the orbital moments that spin–orbit coupling brings. The real moments on protactinium, and their order, may be quite different, or they may vanish.", "The magnetic order is undecided, since the lowest states are too close to rank with confidence."]}, "run_times": {"this_property": ["Our DFT code, r²SCAN single point with density of states (11 atoms, 5×5×5 k-mesh, 10×10×10 k-mesh for the density of states, spin-polarised): 1.9 min on 16 vCPUs (Intel Xeon)."]}}